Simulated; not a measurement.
{"formula": "K3BAs2", "space_group": "C2/c", "property": "electronic permittivity and Born charges", "method": {"name": "HSE06 perturbation theory, with the ions held, on the structure from r²SCAN+rVV10", "program": "dft", "known_error": "In our tests of HSE06 on 19 crystals without moments, the electronic permittivity was typically 2% from the measured one, and at worst 35% too low."}, "notes": ["The indices and the reflectance, at normal incidence, hold well below the gap and above the vibrations, and the polarisability is by Clausius and Mossotti's relation. A single permittivity is a mean over directions, and the single index and the reflectance follow from the mean electronic permittivity. The principal indices are listed lowest first, and the birefringence is their spread.", "Tensors have x along a and y in the plane of a and b, and a Born tensor is that of the atom at its site's listed position, with a row for each direction of the field. An element's sites are numbered in the structure's order.", "The structure's stability wasn't tested in HSE06.", "The remaining notes are on the crystal's structure and ground state.", "The gap in r²SCAN+rVV10 is typically 20 to 30% too narrow, by our tests."], "structure": {"cell": {"a": 9.483, "b": 8.987, "c": 9.194, "beta": 111.88}, "sites": [["K", "4e", 0, 0.1475, 0.25], ["K", "8f", 0.2025, 0.4467, 0.982], ["B", "4e", 0, 0.7838, 0.25], ["As", "8f", 0.1324, 0.2214, 0.6424]], "relaxed_in": "r²SCAN+rVV10", "starting_structure": "a calculated one from the Materials Project"}, "values": {"electronic_permittivity": 4.36, "refractive_index": 2.09, "principal_refractive_indices": [1.891, 1.898, 2.429], "birefringence": 0.537, "reflectance_below_the_gap": 0.124, "electronic_polarisability_Å3_per_formula_unit": 22.9, "electronic_permittivity_tensor": [[5.38, 0, -0.96], [0, 3.58, 0], [-0.96, 0, 4.12]], "born_charges_e": [{"site": "K1", "mean": 1.2, "tensor": [[1.31, 0, -0.17], [0, 1.07, 0], [-0.1, 0, 1.21]]}, {"site": "K2", "mean": 1.03, "tensor": [[0.96, 0.01, 0.12], [0.03, 1.1, 0.06], [0.1, 0.08, 1.02]]}, {"site": "B", "mean": 0.67, "tensor": [[2.75, 0, -2.09], [0, -0.98, 0], [-2.06, 0, 0.25]]}, {"site": "As", "mean": -1.96, "tensor": [[-2.99, -0.13, 1.0], [-0.03, -1.15, 0], [0.98, 0.05, -1.75]]}]}, "ground_state": {"method": "r²SCAN+rVV10", "program": "dft", "energy_above_hull_meV_per_atom": 0, "magnetic_order": "none"}, "run_times": {"this_property": ["HSE06 single point (12 atoms, 12 k-points): 13 s on 16 vCPUs (AMD EPYC).", "HSE06 DFPT permittivity and Born charges with their ground state (12 atoms, 12 k-points, further k-points of its own for the field's response): 1.8 min on 16 vCPUs (AMD EPYC).", "Together these used 32 vCPU-minutes."]}}